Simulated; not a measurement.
{"formula": "Ba3VS5", "space_group": "Pnma", "property": "lattice thermal conductivity", "of": {"temperature_K": 600}, "method": {"name": "the phonons' Boltzmann equation with three-phonon, four-phonon and isotope scattering but none by spins, and wave-like tunnelling between branches, on forces from r²SCAN+rVV10", "program": "The DFT code, phono3py 4.13 and FourPhonon 1.3, with our own scripts for the force constants", "known_error": "In our tests near 300 K, some in PBEsol, crystals that were too anharmonic for this method or had imaginary modes came out at 0.3 to 4 times the measured value."}, "notes": ["The crystal is taken as perfectly ordered, and any mixing of its elements on one kind of site, as in a solid solution, would usually lower the conductivity, and greatly if their masses differ widely.", "The forces are those of the antiferromagnetic state that was calculated, at 0 K. Heat that the spins carry is left out, and so is their scattering of phonons. That scattering would lower the lattice's part, above all where the spins are disordered. In our test at 300 K, MnF₂, MnO and MnTe, and NiO and Fe₂O₃ with a U, came out at 0.7 to 1.4 times their measured conductivities, but Cr₂O₃ at 3.4 times.", "An element's sites are numbered in the order in which the structure lists them.", "Wavevectors q are in the reciprocal axes of the conventional cell.", "The remaining notes are on the crystal's structure and ground state.", "Without a U, the gap in r²SCAN+rVV10 of a compound with moments on an open d shell can be several times too narrow.", "r²SCAN+rVV10 can choose the wrong magnetic order, or give one to a crystal that really has none."], "caution": "Some of these results are doubtful; see the notes after them.", "values": {"conductivity_W_per_m_K": null}, "structure": {"cell": {"a": 11.946, "b": 9.568, "c": 8.63}, "sites": [["Ba", "4c", 0.0216, 0.25, 0.1078], ["Ba", "8d", 0.1817, 0.0205, 0.587], ["V", "4c", 0.4048, 0.25, 0.8088], ["S", "4c", 0.2247, 0.25, 0.8633], ["S", "4c", 0.2646, 0.25, 0.3215], ["S", "4c", 0.4929, 0.25, 0.0281], ["S", "8d", 0.0526, 0.559, 0.1841]], "relaxed_in": "r²SCAN+rVV10", "starting_structure": "a guess, made by putting other elements into another crystal's structure, and relaxing or resizing it with learned potentials"}, "ground_state": {"method": "r²SCAN+rVV10", "program": "dft", "energy_above_hull_meV_per_atom": 0, "magnetic_order": "antiferromagnetic"}, "notes_on_the_results": {"notes": ["The conductivity isn't settled, since at 600 K the calculated widths of its phonons are on average 8.1% of their frequencies, and we trust this perturbation theory only up to 8%. The fitted force constants give no imaginary phonon.", "The solution itself came to 0.56 W/(m K), as a mean over directions. That and the figures below may be far off, and count as no values. In our tests, crystals that were too anharmonic mostly came out at 0.4 to 0.9 times their measured conductivities, but CuI at 4 times. The force constants were fitted to the forces in 38 randomly displaced supercells, with Born charges found by perturbation theory with PBEsol+U, on the crystal as relaxed in that, with a U of 2.4 eV on V.", "By direction, the solution came to 0.53 W/(m K) along a, 0.58 along b and 0.58 along c.", "The heat capacity is 1.48 MJ/(m³ K). In displacements as large as classical thermal motion's, the cubic forces are 27% of the harmonic ones. The strongest bonds set that figure, which says little of a loosely held atom. Over all the modes, most of which carry little heat, the phonons' widths are on average 8.1% of their frequencies. Four-phonon collisions make 13% of the scattering of those that carry the heat.", "Half of the heat is carried by phonons below 32 cm⁻¹, and nine tenths below 89, in a spectrum that reaches 497 and whose widest gap runs from 221 to 385. Half is carried by free paths of over 11 nm, in modes that hold 0.45% of the heat capacity. Half is carried by phonons that are faster than 2.1 km/s, and half by those that live longer than 4.8 ps. These medians follow whichever modes still carry the heat, so more scattering can raise them.", "By frequency, 70% of the heat is carried below 40 cm⁻¹, and from there, in steps of 20 cm⁻¹, the shares are 12, 5, 4, 1, 1, 1 and 1%, with 4% above 180. By branch, counted from the lowest at each wavevector, the first 6 carry 23, 26, 26, 2, 1 and 1%, and the other 102 together 21%.", "These are the 8 modes with the largest shares of the heat on this mesh of 125 wavevectors, each with its number of equivalent wavevectors, its frequency, speed and lifetime, and their joint share: branch 3 at q = (1/5, 0, 0), ×2, 22 cm⁻¹, 3.9 km/s, 15 ps, 6.1%; branch 3 at q = (0, 1/5, 0), ×2, 32 cm⁻¹, 4.1 km/s, 8.6 ps, 5.6%; branch 3 at q = (0, 0, 1/5), ×2, 31 cm⁻¹, 3.7 km/s, 8.8 ps, 5.2%; branch 3 at q = (1/5, 0, 1/5), ×4, 37 cm⁻¹, 3.3 km/s, 4.8 ps, 3.5%; branch 2 at q = (1/5, 0, 1/5), ×4, 21 cm⁻¹, 2.2 km/s, 9.8 ps, 3.1%; branch 2 at q = (0, 1/5, 1/5), ×4, 23 cm⁻¹, 2.1 km/s, 10 ps, 2.9%; branch 1 at q = (1/5, 1/5, 1/5), ×8, 26 cm⁻¹, 2.1 km/s, 5.5 ps, 2.8%; branch 2 at q = (1/5, 1/5, 1/5), ×8, 26 cm⁻¹, 2.0 km/s, 5.2 ps, 2.5%. The modes nearest Γ also stand for the longer waves that the mesh misses, so their shares, and those of the lowest frequencies, depend on the mesh.", "It would be 11% higher without four-phonon scattering, the same with one isotope of each element, and the same by relaxation times. Tunnelling between modes gives 40% of it, or 0.23 W/(m K), which is left out of the shares of the heat above. Our own correction for the longest sound waves, which phono3py's mesh samples poorly, gives 12% of the conductivity. In grains of 100 nm, whose walls scatter every phonon, it is 0.51 W/(m K), or 91% as much. That includes 0.23 W/(m K) of tunnelling, which was calculated again with the walls' scattering added to the modes' widths. Of the heat in those grains, tunnelling aside, half is carried below 33 cm⁻¹ and nine tenths below 97, and the lowest three branches carry 71%. With tunnelling, the conductivity within such a grain is 0.47 W/(m K) along a, 0.53 along b and 0.53 along c. Tunnelling isn't calculated again for the mean values without four-phonon scattering and with one isotope of each element, but is held at 0.23 W/(m K).", "By the fitted force constants, the lowest optical mode at Γ is 45 cm⁻¹, with 93% of its kinetic energy on Ba (87% on Ba2); and the lowest mode of the waves that double the cell, at q = (1/2, 0, 0), is 29 cm⁻¹, moving the atoms mostly along c, with 72% of its kinetic energy on Ba (53% on Ba2 and 19% on Ba1) and 22% on S. Under 40 cm⁻¹ the fit can be off by tens of cm⁻¹, and can hide a weak instability. A mode can be low because its atoms are heavy, so these shares needn't show which atom is held most loosely.", "At 600 K its phonons are strongly damped. Heat then also shifts their frequencies, which is left out, and can change the value by a third or more.", "A separate calculation of its harmonic spectrum, by frozen waves, found no imaginary mode at its own wavevectors."]}, "run_times": {"this_property": ["Drawing of randomly displaced supercells: 2 s on 4 vCPUs (AMD EPYC).", "r²SCAN+rVV10 single point, 42 runs (spin-polarised): from 2.5 min (108 atoms, 2×2×2 k-mesh) to 23 min (180 atoms, 2×2×2 k-mesh) on 16 vCPUs (AMD EPYC), summing to 6.3 h.", "r²SCAN+rVV10 single point, 2 runs (180 atoms, 12 k-points, spin-polarised): 8.8 to 9.3 min each on 32 vCPUs (AMD EPYC).", "PBEsol+U single point, 4 runs (36 atoms, spin-polarised): from 14 s (12 k-points) to 41 s (64 k-points) on 16 vCPUs (AMD EPYC), summing to 94 s.", "PBEsol+U search for the lowest filling of the orbitals (36 atoms, 4 k-points, spin-polarised, light settings): 2.9 min on 4 vCPUs (AMD EPYC).", "PBEsol+U relaxation (36 atoms, 24 k-points, spin-polarised, 6 steps): 50 s on 16 vCPUs (AMD EPYC).", "PBEsol+U single point with band energies, 2 runs (36 atoms, 54 k-points, spin-polarised): 63 s (bands at 41 k-points) and 84 s (bands at 77 k-points) on 16 vCPUs (AMD EPYC).", "PBEsol+U DFPT permittivity and Born charges with their ground state (36 atoms, 24 k-points, further k-points of its own for the field's response, spin-polarised): 4.6 min on 16 vCPUs (AMD EPYC).", "phono3py and FourPhonon, phonon Boltzmann transport with three-phonon scattering and randomly sampled four-phonon processes, after a fit of force constants to given forces (36 atoms, 125 three-phonon q-points): 6.0 min on 16 vCPUs (AMD EPYC).", "Together these used 114 vCPU-hours."]}}